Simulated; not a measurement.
{"formula": "Lu2WO6", "space_group": "P2/c", "property": "point defect", "of": {"defect": "Tb on Lu's site", "site": ["Lu", "2e", 0, 0.1833, 0.25]}, "method": {"name": "r²SCAN supercell at one k-point, searched from several starting structures in PBEsol, corrected for its size, and set against HSE06's band edges, with the 4f electrons of Tb held in the core, as many as Tb³⁺ has", "program": "VASP 6.6.1, with our DFT code for the band edges and the permittivity, and pydefect 0.10.1 for the correction", "known_error": "This sort of defect wasn't checked systematically, but donors' levels deeper than 0.1 eV were 0.4 eV from measured ones on average, and anion vacancies' 0.6 eV; any level at which the 4f shell of Tb gains or loses an electron is missing, and so is any charge that needs one; formation energies were 0.5 eV off for Schottky and Frenkel pairs, nearly all in halides, and a like calculation of neutral oxygen vacancies was 0.8 eV off."}, "notes": ["The band edges are HSE06's, by our DFT code, 4.7 eV apart. Aligned by the mean electrostatic potential, HSE06's valence-band top lies 0.84 eV below r²SCAN's, and its conduction-band bottom 0.44 eV above r²SCAN's, whose gap is 3.43 eV with the supercell's settings. These values leave out spin–orbit coupling, which narrows the ground state's gap by 0.16 eV. Unless it is said below, a deep level stays put while those edges move, so its depth changes by that edge's shift.", "The 4f electrons of Tb are held in the core, so any band edge, level or trapping that they would bring is left out.", "An electron that might trap itself beside it wasn't sought. This Tb has no valence electron left to give once the defect's charge is 0, so at +2 the further holes are on the host's atoms. Only the nearest neighbours are listed, so longer bonds may be left out.", "The remaining notes are on the crystal's structure and ground state.", "In a wide-gap oxide of Ti, V, Nb, Ta, Mo or W, the gap in r²SCAN is typically 0 to 15% below the measured edge of absorption, by our tests.", "With spin–orbit coupling a gap in r²SCAN is usually too narrow, so it needn't be nearer the real one than the gap without."], "caution": "Some of these results are doubtful; see the notes after them.", "values": {"stable_charges": null, "transition_levels": null, "formation_energy_with_fermi_level_at_valence_band_top_eV": null, "formation_energy_with_fermi_level_in_mid_gap_eV": null}, "structure": {"cell": {"a": 7.536, "b": 5.258, "c": 11.195, "beta": 104.74}, "sites": [["Lu", "2e", 0, 0.1833, 0.25], ["Lu", "2f", 0.5, 0.2395, 0.25], ["Lu", "4g", 0.2963, 0.3167, 0.9213], ["W", "4g", 0.2213, 0.2438, 0.6132], ["O", "4g", 0.012, 0.142, 0.8863], ["O", "4g", 0.1326, 0.3466, 0.4499], ["O", "4g", 0.2105, 0.4827, 0.2291], ["O", "4g", 0.2894, 0.036, 0.7744], ["O", "4g", 0.3476, 0.0332, 0.0696], ["O", "4g", 0.4396, 0.4588, 0.604]], "relaxed_in": "r²SCAN", "starting_structure": "a measured one from the Crystallography Open Database"}, "ground_state": {"method": "r²SCAN", "program": "our DFT code", "energy_above_hull_meV_per_atom": 0, "magnetic_order": "none"}, "notes_on_the_results": {"notes": ["Charges from +2 to −2 were calculated, in a supercell of 72 atoms whose images lie 9.2 Å apart. There, at one mean-value k-point, away from Γ, VASP relaxed 18 defect structures with PBEsol, and then, with r²SCAN, the best at each charge that the defect held. A relaxation stops, often at its first step in the second functional, once it is predicted to gain under 4 meV more in the first or 8 meV in the second, and that gain is counted. One that runs out of steps may have up to 50 meV left. The size correction (after Kumagai and Oba) uses a static permittivity of 16 to 29 by axis. Of three sites it is on the one that is lowest at a charge of 0, by 0.17 and 0.22 eV in PBEsol. Its other charges were started only there, and on another site its levels may differ.", "The defect's levels aren't settled, since r²SCAN puts Lu's 4f levels so high that they make much of the valence-band top, and would take a hole that belongs elsewhere.", "What follows is what came out all the same, and none of it is settled. As the Fermi level rises through the gap, the defect's charge goes from +2 to +1, then 0. (+2/+1) lies 0.39 eV above the valence-band top and 4.32 eV below the conduction-band bottom. (+1/0) lies 0.53 eV above the valence-band top and 4.19 eV below the conduction-band bottom: its hole traps itself on a pair of O that were 2.47 Å apart. That comes from the closed shell's own orbital, counted from the band edge, which avoids the self-interaction that spreads such a carrier. This level moves with that edge, so HSE06's shift is no part of its depth. This study doesn't try the perfect crystal, which may trap a hole as deeply by itself.", "At a charge of 0, it has 8 O at 2.32 to 2.43 Å, where Lu had 8 O at 2.28 to 2.42 Å. At a charge of +2, it has 8 O at 2.26 to 2.44 Å, where Lu had 8 O at 2.28 to 2.42 Å, and one O atom has moved 0.8 Å off its site, and two O have formed a bond of 1.50 Å. At a charge of +1 the defect has the trapped hole. It is shared by two O, which close from 2.47 to 2.19 Å and hold 40% and 37% of its orbital.", "Formation energy, not settled: −0.12 eV with the Fermi level in mid-gap (−1.04 eV at the valence-band top and −0.12 eV at the conduction-band bottom), under the conditions of growth that favour the defect most, with chemical potentials, counted from the elements at 0 K, of −8.71 eV for Tb and −8.47 eV for Lu, in equilibrium with solid Tb₂WO₆ from the Materials Project. Where the energy is below zero, the defect would form until it had moved the Fermi level. The competing phases have Tb only as trivalent, so a real phase with another valence could raise the defect's least cost.", "At a charge of +1 the defect can capture an electron from the conduction-band bottom, which frees 4.19 eV. Its luminescence isn't settled, since its levels aren't, so these numbers are only for information. The atoms then move, by 3.1 amu^½ Å in mass-weighted distance, and give 1.19 eV to phonons, so the emission peaks at 2.99 eV. Of that relaxation, 0.32 eV is the correction for the cell's size, mostly for the ions' polarisation beyond it. The motion and its forces are only those within the cell. By the forces that set off that motion, the phonons' mean energy is 61 meV, and so the Huang–Rhys factor is 20. That makes the band 0.64 eV wide at half its height in the cold, and 0.70 eV at 300 K. The two states' parabolas cross 1.9 eV up, which is the classical barrier to capture without light. Any error in HSE06's gap passes into these energies.", "The remaining notes are on the crystal's structure and ground state.", "Learned potentials relaxed some other structures of this formula and put them higher, and DFT didn't calculate them, so one may still be lower.", "The ground state's band edges weren't searched for again with spin–orbit coupling, so its gap with that may be too wide."]}, "run_times": {"this_property": ["Our DFT code, r²SCAN single point (36 atoms, 24 k-points): 49 s on 4 vCPUs (Intel Xeon Platinum 8488C).", "Our DFT code, HSE06 single point with band energies (36 atoms, 12 k-points, bands at 3 k-points): 3.9 min on 16 vCPUs (AMD EPYC).", "Our DFT code, r²SCAN single point with band energies (36 atoms, 50 k-points, bands at 4 k-points): 32 s on 4 vCPUs (Intel Xeon 6975P-C).", "Our DFT code, r²SCAN DFPT Γ-point phonons, permittivity and Born charges with their ground state (36 atoms, 24 k-points, further k-points of its own for the field's response): 1.8 min on 16 vCPUs (AMD EPYC).", "pydefect, finite-size charge corrections, 21 runs: 2 to 7 s each on 4 vCPUs (AMD EPYC), summing to 74 s.", "Its runs, timed or not, include those on the perfect crystal, and any on an element, but not those behind its hull of competing phases."]}}